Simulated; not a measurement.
{"formula": "CsNaNpF6", "space_group": "P-31c", "property": "orbital make-up of the electronic states", "method": {"name": "r²SCAN+U (U = 1 eV on Np), with Löwdin's projections of the states", "program": "dft", "known_error": "We haven't tested it with a U on an f shell, and without a U another choice of orbitals often changes a share by 10 to 60% of itself, and typically moves a centre by 0.1 eV, or by 0.3 for an early metal's d and 0.7 for a metal's p."}, "notes": ["The DFT code projects the states on free atoms' orbitals, made orthogonal by Löwdin's method, and our own script averages over energy, so counts and shares are approximate.", "A shell's centre is the mean energy of the middle 80% of its filled states, over all its element's atoms, and its marks are the means around their 10% and 90% points. Its count includes its share of the bonds, so a formally empty shell has one too.", "What a shell has below the lowest energy that is counted, as in the 2s bands of N, O and F, is left out, so its count can be short.", "Energies are from the valence-band top, and states are counted down to −12 eV, or −17 for Cs 5p. A shell may have gaps between its marks, so its centre is a mean and needn't be a level. Weight in a distant band can pull a mark far out, and the centre too.", "The U lowers the filled states of the shell that it acts on and raises the empty ones, so these figures depend on its size.", "In reality the 5f states of Np are much changed by spin–orbit coupling and by correlation, which are left out, so their figures are only a rough guide.", "The shares of the highest filled and the lowest empty state are means over any states that are degenerate with them. Those within 0.3 eV can differ, since a flatter band nearby can outweigh that state.", "The rest of the states lies in shells that aren't named, such as most elements' outer s, or in no orbital, as between the atoms. Most metals' empty p shells aren't projected on, so their neighbours' counts and shares take in part of that weight.", "The empty d shell of Cs isn't projected on, so the other atoms' shares take in part of that weight.", "The d shell of Np is wide enough to take in part of the neighbours' states, so its weight in the filled states can be too high.", "These states are calculated without spin–orbit coupling, which would split Cs 5p.", "The remaining notes are on the crystal's structure and ground state.", "The ground state's moments on neptunium are the spins alone, without the orbital moments that spin–orbit coupling brings. The real moments on neptunium, and their order, may be quite different, or they may vanish.", "With spin–orbit coupling a gap in r²SCAN+U is usually too narrow, so it needn't be nearer the real one than the gap without.", "r²SCAN+U can choose the wrong magnetic order, or give one to a crystal that really has none."], "caution": "The crystal's structure or ground state is in some doubt; see the notes after the results.", "values": {"filled_shells": {"Cs 5p": {"electrons_per_atom": 6.0, "centre_eV": -6.45, "lower_mark_eV": -6.5, "upper_mark_eV": -5.4}, "Np 6d": {"electrons_per_atom": 1.2, "centre_eV": -4.25, "lower_mark_eV": -4.7, "upper_mark_eV": -3.8}, "Np 5f": {"electrons_per_atom": 3.6, "centre_eV": -0.77, "lower_mark_eV": -3.6, "upper_mark_eV": 0.0}, "F 2p": {"electrons_per_atom": 5.6, "centre_eV": -3.53, "lower_mark_eV": -4.5, "upper_mark_eV": -2.8}}, "shares_within_0.3_eV_of_the_valence_band_top_percent": {"Np 5f": 87, "F 2p": 12, "the rest": 1}, "shares_within_0.3_eV_of_the_conduction_band_bottom_percent": {"Np 5f": 93, "F 2p": 6, "the rest": 1}, "shares_of_the_highest_filled_state_percent": {"Np 5f": 87, "F 2p": 12, "the rest": 1}, "shares_of_the_lowest_empty_state_percent": {"Np 5f": 99, "F 2p": 1}, "other_spins_edge_below_the_valence_band_top_eV": 2.66, "other_spins_edge_above_the_conduction_band_bottom_eV": 0.25, "top_and_bottom_have_opposite_spins": false}, "structure": {"cell": {"a": 6.064, "c": 12.644}, "sites": [["Cs", "2b", 0, 0, 0], ["Na", "2c", "1/3", "2/3", 0.25], ["Np", "2d", "2/3", "1/3", 0.25], ["F", "12i", 0.0169, 0.3877, 0.6555]], "relaxed_in": "r²SCAN+U (U = 1 eV on Np)", "starting_structure": "a calculated one from the Alexandria database"}, "ground_state": {"method": "r²SCAN+U", "program": "dft", "energy_above_hull_meV_per_atom": 47, "magnetic_order": "ferromagnetic", "kind_of_order_is_decided_in_this_method": false}, "notes_on_the_results": {"notes": ["The highest energy at which Cs 5p holds most of the states is −6.38 eV, and the next band begins 1.70 eV above that.", "The remaining notes are on the crystal's structure and ground state.", "The magnetic order is undecided, since the lowest states are too close to rank with confidence.", "The electrons with a U may settle in several states, and this is the lowest that a search found in this cell."]}, "run_times": {"this_property": ["r²SCAN+U single point with density of states (18 atoms, 75 k-points, 605-point k-mesh for the density of states, spin-polarised): 82 s on 16 vCPUs (Intel Xeon)."]}}